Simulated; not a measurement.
{"formula": "La3Au4Ga7", "space_group": "C2/m", "property": "electric field gradients and quadrupole couplings", "method": {"name": "r²SCAN", "program": "dft", "known_error": "These runs use's own PAW data, which differ from the ground state's."}, "notes": ["The gradients are for atoms at rest. Vzz is the tensor's principal value of largest size. A coupling is the size of eQVzz/h, for the isotope's tabulated quadrupole moment Q (Stone, IAEA, INDC(NDS)-0833, 2021). A site's number counts its element's sites in the structure's order.", "Spin–orbit coupling is left out, which can move the gradients at and beside Au. In our tests it moved some heavy elements' by next to nothing, and Bi's in Bi₂Se₃ by over half."], "caution": "Some of these results are doubtful; see the notes after them.", "structure": {"cell": {"a": 16.507, "b": 4.486, "c": 9.749, "beta": 126.42}, "sites": [["La", "2a", 0, 0, 0], ["La", "4i", 0.3144, 0, 0.312], ["Au", "4i", 0.137, 0, 0.4071], ["Au", "4i", 0.347, 0, 0.981], ["Ga", "2c", 0, 0, 0.5], ["Ga", "4i", 0.1531, 0, 0.8793], ["Ga", "4i", 0.33, 0, 0.6974], ["Ga", "4i", 0.494, 0, 0.7084]], "relaxed_in": "r²SCAN", "starting_structure": "a guess, made by putting other elements into a known structure and scaling its cell"}, "values": {"sites": {"La1": {"Vzz_1e21_V_per_m2": -4.21, "asymmetry": 0.06, "isotope": "139La", "quadrupole_coupling_size_MHz": 21.0, "highest_NQR_line_MHz": 4.49}, "La2": {"Vzz_1e21_V_per_m2": -5.09, "asymmetry": 0.85, "isotope": "139La", "quadrupole_coupling_size_MHz": 25.3, "highest_NQR_line_MHz": 5.01}, "Au1": {"Vzz_1e21_V_per_m2": 12.6, "asymmetry": 0.08, "Vzz_axis": "at 70° to its shortest bond (to Ga)", "isotope": "197Au", "quadrupole_coupling_size_MHz": 166, "highest_NQR_line_MHz": 83.2}, "Au2": {"Vzz_1e21_V_per_m2": 4.97, "asymmetry": 0.18, "Vzz_axis": "towards a neighbouring Ga", "isotope": "197Au", "quadrupole_coupling_size_MHz": 65.8, "highest_NQR_line_MHz": 33.1}, "Ga1": {"Vzz_1e21_V_per_m2": -6.1, "asymmetry": 0.25, "isotope": "69Ga", "quadrupole_coupling_size_MHz": 25.2, "highest_NQR_line_MHz": 12.7}, "Ga2": {"Vzz_1e21_V_per_m2": 7.69, "asymmetry": 0.7, "isotope": "69Ga", "quadrupole_coupling_size_MHz": 31.8, "highest_NQR_line_MHz": 17.2}, "Ga3": {"Vzz_1e21_V_per_m2": -1.09, "asymmetry": 0.98, "isotope": "69Ga", "quadrupole_coupling_size_MHz": 4.52, "highest_NQR_line_MHz": 2.6}, "Ga4": {"Vzz_1e21_V_per_m2": 5.18, "asymmetry": 0.5, "isotope": "69Ga", "quadrupole_coupling_size_MHz": 21.4, "highest_NQR_line_MHz": 11.1}}}, "ground_state": {"method": "r²SCAN", "program": "dft", "energy_above_hull_meV_per_atom": 64, "magnetic_order": "none"}, "notes_on_the_results": {"notes": ["By Löwdin's projections in the DFT code, Au1's d orbitals hold 9.54 electrons, and dxy + dx²−y² − (dxz + dyz)/2 − dz² is −0.03, with z along the axis of Vzz; Au2's d orbitals hold 9.50 electrons, and dxy + dx²−y² − (dxz + dyz)/2 − dz² is −0.03, with z along the axis of Vzz. These counts move charge from anions to cations, so they compare only between sites with like neighbours, and to about 0.03 electron. A positive imbalance makes Vzz more positive, but uneven p orbitals, which aren't counted, often outweigh it.", "The gradient at Au1 and Au2 is less sure than the known error says. Those of linear gold(I) were 11 to 38% too small, and those of square-planar gold(III) up to 1.9 mm/s off, most of all where the measured one is near zero.", "At La1, La2, Ga1, Ga2, Ga3 and Ga4, a coarser mesh of k-points may change the gradient by up to a quarter, or by 0.04 × 10²¹ V/m² where it is small.", "Where the asymmetry is near 1, Vzz's sign and axis say little."]}, "run_times": {"this_property": ["r²SCAN single point with electric field gradients (14 atoms, 675 k-points): 40 s on 16 vCPUs (Intel Xeon).", "r²SCAN single point with electric field gradients on a coarser k-mesh as a check (14 atoms, 324 k-points): 83 s on 4 vCPUs (Intel Xeon).", "r²SCAN single point (14 atoms, 324 k-points): 40 s on 16 vCPUs (Intel Xeon).", "Together these used 27 vCPU-minutes."]}}